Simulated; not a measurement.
{"formula": "SrMg6Sn2", "space_group": "P4/mmm", "property": "Bader charges", "method": {"name": "r²SCAN, with Bader's analysis of the density", "program": "our DFT code", "known_error": "In our tests on over 100 crystals, our DFT code's and VASP's mean charges of an element differed by 0.01 e in the median, and by about 0.3 e at most, in perchlorates, where our DFT code's match a calculation with all the electrons."}, "notes": ["Sites are numbered by element in the order of the structure's list, and are given only where an element's atoms differ by 0.05 e or more.", "A Bader charge is not an oxidation state: in a salt it's usually smaller, and in an alloy it also counts how the atoms share the space.", "Our own script averages the atoms' charges, and gives any maximum of the density on a bond between two like atoms of a non-metal or metalloid to those atoms.", "Electrons between the atoms, as in an electride, count as an atom's unless the density has a maximum there.", "The values leave out spin–orbit coupling."], "values": {"mean_charges_e": {"Sr": 1.41, "Mg": 0.53, "Sn": -2.29}, "charges_of_unlike_sites_e": {"Mg1": -0.9, "Mg2": -0.01, "Mg3": 1.02}, "mean_basin_volumes_Å3": {"Sr": 21.9, "Mg": 18.1, "Sn": 50.9}}, "structure": {"cell": {"a": 4.643, "c": 10.774}, "sites": [["Sr", "1a", 0, 0, 0], ["Mg", "1b", 0, 0, 0.5], ["Mg", "1d", 0.5, 0.5, 0.5], ["Mg", "4i", 0, 0.5, 0.2982], ["Sn", "2h", 0.5, 0.5, 0.1372]], "relaxed_in": "r²SCAN", "starting_structure": "a calculated one from the Alexandria database"}, "ground_state": {"method": "r²SCAN", "program": "our DFT code", "energy_above_hull_meV_per_atom": 49, "magnetic_order": "none"}, "run_times": {"this_property": ["Our DFT code, r²SCAN single point with Bader charges (9 atoms, 384 k-points): 18 s on 4 vCPUs (AMD EPYC)."]}}